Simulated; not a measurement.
{"molecule": "ScEtCl2", "what": "The cross section and rate for the ionisation of dichloro(ethyl)scandium by electrons, with its polarisability, in the gas", "formula": "C2H5Cl2Sc", "ligands": {"Et": "ethyl"}, "about": "Each species is calculated as one molecule in vacuum, in its lowest form found. Molecules are chosen to fill series, and some have never been made.", "note": "ScEtCl2 has 1 further Sc–C contact at a bonding distance (2.51 Å) and 1 further Sc–H contact at a bonding distance (2.12 Å).", "series": ["The ions of MEtCl2, in the gas", "The ions of ScCl2X, in the gas", "The ions of ScEt₃₋ₙClₙ, in the gas"], "method": {"structure": "The lowest form found of the neutral, a singlet, from starts that the learned potential OrbMol-v2 proposed. It was relaxed in ωB97X-D3(BJ), in PySCF.", "cross_section": "The binary-encounter-Bethe (BEB) model of Kim and Rudd (Phys. Rev. A 50, 3954), a formula with no fitted constant, on the binding and kinetic energies of Hartree–Fock orbitals from PySCF 2.15.1. Those are in def2-TZVP. The level with the largest share (99%) of the orbital that ωB97X-D3(BJ)'s ion lacks is moved to ωB97M-V's vertical ionisation energy, as is any that lies above that, and the others keep Hartree–Fock's energies, which are often too deep. The rates depend strongly on those levels, so they're rougher than the peak. It's the total over all the ions that a collision gives, but leaves out excitation followed by autoionisation. Orbitals of like energies are listed together. Atoms beyond Ne have that basis uncontracted, and SBKJC core potentials, after Huo and Kim (Chem. Phys. Lett. 319, 576). Ionisation from those cores is left out.", "on_G₀W₀'s_levels": "The same sum, on ωB97X-D3(BJ)'s orbitals in that basis, with their binding energies from PySCF's G₀W₀ (density-fitted, by analytic continuation), and with no level moved. Each estimates a band of the photoelectron spectrum, without spin–orbit coupling, though beyond about 20 eV a real band often breaks up into satellites. Levels that DFT puts deeper than 40 eV only keep DFT's energies, and are marked so. A level's make-up is Löwdin's, in the free atoms' orbitals.", "dipole_and_polarisability": "ωB97M-V without its VV10 term, in PySCF, with all electrons in x2c-TZVPPall and diffuse functions. The polarisability is the electronic part alone, from the dipole in small static fields."}, "checks_against_measurements": ["On 1 measured peak cross section of a transition metal's compound, BEB on Hartree–Fock's levels is off by 0.30 Å² (2.0%), but that is too few to judge. BEB on G₀W₀'s levels is off by 9.7%.", "The rates, and the cross sections away from the peak, aren't checked.", "On 23 measured first photoelectron bands of transition metals' compounds (mostly closed shells), G₀W₀ is off by a mean of 0.25 eV (2.6%) and at most 0.7 eV, which passes the limit of 5% that was set beforehand. Their deeper levels aren't checked.", "On 16 measured polarisabilities (of hydrides, halides, three metallocenes and OsO4), ωB97M-V is off by a mean of 0.31 Å³ (3.6%), which passes the limit of 6% that was set beforehand, as do its trends. It had no case like this one, so this counts as unchecked."], "vertical_ionisation_energy_eV": {"ωB97M-V": 9.4, "PBE0-D3(BJ)": 9.22, "r²SCAN-D4": 9.07, "B2GP-PLYP-D3(BJ)": 9.28, "CCSD(T)": 9.36}, "Hartree–Fock_orbitals_[binding_eV,kinetic_eV,electrons]": [[10.2, 35.9, 2, "moved to the ionisation energy"], [12.3, 22.4, 4], [12.4, 22.3, 4], [13.0, 26.8, 2], [13.6, 24.9, 2], [14.1, 27.9, 2], [15.0, 31.2, 2], [16.8, 26.0, 2], [17.4, 24.5, 2], [23.2, 33.6, 2], [28.4, 16.9, 2], [28.4, 30.6, 2], [28.7, 18.7, 2], [45.4, 56.7, 6], [73.0, 32.5, 2], [305.8, 435.9, 4]], "BEB_cross_section_Å²": {"10 eV": 0.085, "12 eV": 0.38, "15 eV": 2.1, "20 eV": 5.7, "30 eV": 10.5, "50 eV": 14.2, "70 eV": 14.9, "100 eV": 14.4, "200 eV": 11.3, "500 eV": 6.57, "1000 eV": 3.96}, "its_peak": {"eV": 72, "Å²": 14.9}, "BEB_rate_coefficient_for_Maxwellian_electrons_m³_per_s": {"kT = 2 eV": {"value": 3.3e-16, "with_the_methods'_highest_and_lowest_ionisation_energies": [3.3e-16, 3.7e-16]}, "kT = 3 eV": {"value": 2.9e-15, "with_the_methods'_highest_and_lowest_ionisation_energies": [2.9e-15, 3.1e-15]}, "kT = 5 eV": {"value": 2e-14, "with_the_methods'_highest_and_lowest_ionisation_energies": [2e-14, 2e-14]}, "kT = 10 eV": {"value": 1e-13, "with_the_methods'_highest_and_lowest_ionisation_energies": [1e-13, 1.1e-13]}}, "on_G₀W₀'s_levels": {"G₀W₀_levels_[binding_eV,kinetic_eV,electrons,make-up]": [[9.5, 39.5, 2, "66% C 2p"], [11.5, 22.8, 4, "96% Cl 3p"], [11.7, 23.1, 4, "88% Cl 3p"], [12.1, 28.0, 2, "90% Cl 3p"], [12.7, 26.1, 2, "86% Cl 3p"], [13.4, 28.6, 2, "52% C 2p, 43% H 1s"], [14.1, 32.0, 2, "71% C 2p, 23% H 1s"], [15.8, 26.9, 2, "60% C 2p, 32% H 1s"], [16.3, 24.9, 2, "64% C 2p, 30% H 1s"], [20.7, 34.5, 2, "38% C 2s, 35% H 1s"], [23.8, 16.3, 2, "94% Cl 3s"], [24.4, 25.6, 4, "43% Cl 3s, 29% C 2s"], [39.5, 56.1, 6, "98% Sc 3p"], [62.6, 32.2, 2, "97% Sc 3s", "DFT's"], [280.0, 435.5, 4, "99% C 1s", "DFT's"]], "BEB_cross_section_Å²": {"10 eV": 0.0678, "12 eV": 0.506, "15 eV": 2.83, "20 eV": 6.8, "30 eV": 12.0, "50 eV": 16.0, "70 eV": 16.7, "100 eV": 16.0, "200 eV": 12.4, "500 eV": 7.18, "1000 eV": 4.32}, "its_peak": {"eV": 70, "Å²": 16.7}, "BEB_rate_coefficient_for_Maxwellian_electrons_m³_per_s": {"kT = 2 eV": 4.1e-16, "kT = 3 eV": 3.6e-15, "kT = 5 eV": 2.4e-14, "kT = 10 eV": 1.2e-13}, "agreement": "Its first level, at 9.47 eV, is 1% above ωB97M-V's vertical ionisation energy. Its peak is 12% above that on Hartree–Fock's levels, and its rate at kT = 3 eV is 25% above theirs."}, "in_ωB97M-V": {"dipole_moment_D": 2.96, "mean_polarisability_Å³": 12.9}, "atoms_in_ωB97X-D3(BJ)_Å": "Sc 0.000 0.000 0.000; C -2.405 0.550 0.441; C -1.632 -0.494 1.247; H -2.710 1.415 1.029; H -3.267 0.146 -0.089; H -1.813 1.028 -0.403; H -2.044 -1.497 1.133; H -1.551 -0.230 2.301; Cl 0.240 -1.337 -1.862; Cl 1.357 1.690 0.783", "run_times": ["ωB97X-D3(BJ) relaxations of a neutral species, with its vibrations, and its single points in four functionals and with spin–orbit coupling, and its ions at that structure, its Hartree–Fock orbitals and its dipole in small fields, in PySCF (10 atoms): 983 s on 4 vCPUs (AMD EPYC).", "ωB97X-D3(BJ) single points of a neutral and its cation, with the neutral's Hartree–Fock orbitals and G0W0 levels, in PySCF (10 atoms): 102 s on 4 vCPUs (AMD EPYC)."]}